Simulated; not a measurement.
{"formula": "ScSbSe3", "space_group": "R3m", "property": "point defect", "of": {"defect": "Sb on Sc's site"}, "method": {"name": "r²SCAN+rVV10 supercell at one k-point, searched from several starting structures in PBEsol, corrected for its size, and set against HSE06's band edges", "program": "VASP 6.6.1, with our DFT code for the band edges and the permittivity, and pydefect 0.10.1 for the correction"}, "notes": ["Charges from +2 to 0 were calculated, in a supercell of 50 atoms whose images lie 10.4 Å apart. There, at one mean-value k-point, away from Γ, VASP relaxed ten defect structures with PBEsol, and then, with r²SCAN+rVV10, the best at each charge that the defect held. A relaxation stops, often at its first step in the second functional, once it is predicted to gain under 4 meV more in the first or 8 meV in the second, and that gain is counted. One that runs out of steps may have up to 50 meV left. The size correction (after Kumagai and Oba) uses a static permittivity of 12 to 53 by axis.", "Only the nearest neighbours are listed, so longer bonds may be left out.", "The remaining notes are on the crystal's structure and ground state.", "Without spin–orbit coupling, a narrow gap in r²SCAN+rVV10 of a compound of Sb, Te, Hg or Tl can be too wide as well as too narrow.", "With spin–orbit coupling a gap in r²SCAN+rVV10 is usually too narrow, so it needn't be nearer the real one than the gap without."], "caution": "Some of these results are doubtful; see the notes after them.", "values": {"host_band_gap_eV": 1.24, "stable_charges": [0], "further_charges_may_be_stable": true, "transition_levels": [], "formation_energy_with_fermi_level_at_valence_band_top_eV": {"0": -0.18}, "formation_energy_with_fermi_level_in_mid_gap_eV": -0.18, "growth_for_these_energies": {"favours_the_defect": "most", "chemical_potentials_from_elements_at_0_K_eV": {"Sb": -0.72, "Sc": -4.94}, "in_equilibrium_with": ["the phases into which the crystal would decompose, in its place", "solid Sb₂Se₃ from the Materials Project", "solid Sc₂Se₃ from the Materials Project"]}}, "structure": {"cell": {"a": 3.935, "c": 28.501}, "sites": [["Sc", "3a", 0, 0, 0], ["Sb", "3a", 0, 0, 0.2031], ["Se", "3a", 0, 0, 0.38], ["Se", "3a", 0, 0, 0.6077], ["Se", "3a", 0, 0, 0.8157]], "relaxed_in": "r²SCAN+rVV10", "starting_structure": "a calculated one, made by putting other elements into a structure from the Materials Project or the Crystallography Open Database and relaxing it with the learned potential PET-OMat"}, "ground_state": {"method": "r²SCAN+rVV10", "program": "our DFT code", "energy_above_hull_meV_per_atom": 41, "magnetic_order": "none"}, "notes_on_the_results": {"notes": ["Its formation energy is below zero at every Fermi level, so either the crystal takes up this defect in bulk, or a competing phase that would limit it isn't listed.", "Aligned by the mean electrostatic potential, HSE06's valence-band top lies 0.09 eV below r²SCAN+rVV10's, and its conduction-band bottom 0.05 eV above r²SCAN+rVV10's, whose gap is 1.10 eV with the supercell's settings. These values leave out spin–orbit coupling, which narrows the ground state's gap by 0.26 eV. Unless it is said below, a deep level stays put while those edges move, so its depth changes by that edge's shift.", "The defect is neutral at every Fermi level, with no level in the gap.", "At a charge of 0, it has 6 Se at 2.66 to 3.05 Å, where Sc had 6 Se at 2.63 to 2.83 Å.", "These energies put the crystal 41 meV per atom above its competing phases of other formulas, so it is taken as level with them, which narrows the chemical potentials' range or fixes them.", "No run was made at a negative charge, since the search stops where PBEsol shows no level of the defect's own for more electrons, so such a state isn't ruled out.", "The remaining notes are on the crystal's structure and ground state.", "Another structure of this formula, one from Alexandria in space group P2_1/m, lies 14 meV per atom below the crystal."], "on_the_method": {"known_error": "This sort of defect wasn't checked systematically, but donors' levels deeper than 0.1 eV were 0.4 eV from measured ones on average, and anion vacancies' 0.6 eV; formation energies were 0.5 eV off for Schottky and Frenkel pairs, nearly all in halides, and a like calculation of neutral oxygen vacancies was 0.8 eV off."}}, "run_times": {"this_property": ["Our DFT code, r²SCAN single point, 2 runs (5 atoms): 6 s (100 k-points) and 7 s (392 k-points) on 4 vCPUs (AMD EPYC).", "Our DFT code, r²SCAN single point with band energies, 4 runs (5 atoms, 100 k-points): from 7 s (bands at 60 k-points) to 9 s (bands at 19 k-points) on 4 vCPUs (AMD EPYC), summing to 31 s.", "Our DFT code, HSE06 single point with band energies (5 atoms, 121 k-points, bands at 3 k-points): 56 s on 16 vCPUs (AMD EPYC).", "Our DFT code, r²SCAN single point with band energies (5 atoms, 169 k-points, bands at 4 k-points): 7 s on 4 vCPUs (AMD EPYC).", "Our DFT code, r²SCAN DFPT Γ-point phonons, permittivity and Born charges with their ground state (5 atoms, 242 k-points, further k-points of its own for the field's response): 38 s on 16 vCPUs (AMD EPYC).", "pydefect, finite-size charge corrections, 5 runs: 2 s each on 4 vCPUs (Intel Xeon), summing to 10 s.", "Its runs, timed or not, include those on the perfect crystal, and any on an element, but not those behind its hull of competing phases."]}}